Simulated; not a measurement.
{"formula": "Na2S", "space_group": "Fm-3m", "property": "the thermal expansion, the Grüneisen parameter, and the volume and bulk modulus when warm", "method": {"name": "quasi-harmonic phonons, starting from the crystal as relaxed in r²SCAN", "program": "The DFT code; the learned potential PET-OMAD; the learned potential PET-MAD; the learned potential PET-OMat", "settings": {"functional": "PBEsol", "axes": false}, "run_in": "PBEsol", "by_quantity": ["bulk modulus: PBEsol, Reuss's bound at 300 K, on the crystal relaxed again in that", "Grüneisen parameter, linear thermal expansion: PBEsol, quasi-harmonic to first order, at 300 K, on the crystal relaxed again in that", "heat capacity: PBEsol, quasi-harmonic to first order, at constant pressure, with the electrons' part, if any, at 300 K, on the crystal relaxed again in that"], "in_general": "Phonons at a few wavevectors are calculated with the crystal pulled and pushed, after relaxing it in the chosen functional. Grüneisen's relation gives the expansion, at the volume of 0 K. Further anharmonicity and magnetic disorder are left out. For 50 simple crystals at 300 K, PBEsol and r²SCAN were typically 5–10% off measurement, and one time in ten a quarter off (Adachi, 2009; Corruccini and Gniewek, 1961; others). The DFT code gives the forces and stresses. Our own scripts take the compliance and the phonons by finite differences, and sum over the modes. Learned potentials, on structures that they relaxed, usually guide the choice of wavevectors and swelling.", "caveats": ["Learned potentials only chose its wavevectors and screened its stability.", "Here the full approximation takes each frequency as a straight line in the strain. In our test on seven cubic crystals, a fifth to a third of its rise over the first-order value came from that simplification.", "This first-order formula was chosen here over the full quasi-harmonic one because it matched measured expansions better, and this crystal may have been among those compared."]}, "caution": "Some of these results are doubtful; see the notes after them.", "values": {"mean_linear_thermal_expansion_at_300_K_by_PBEsol_in_10⁻⁶/K": 27.2, "mean_linear_thermal_expansion_from_300_to_1000_K_by_PBEsol_in_10⁻⁶/K": null, "mean_Grüneisen_parameter_at_300_K_by_PBEsol": 1.37, "thermal_pressure_coefficient_at_300_K_by_PBEsol_in_MPa/K": 2.31, "Reuss_bulk_modulus_at_300_K_by_PBEsol_in_GPa": "26.7 (and 29.5 at 0 K without vibrations)", "heat_capacity_at_constant_pressure_at_300_K_by_PBEsol_in_J/(K·mol_of_atoms)": 24.3, "volume_at_300_K_with_vibrations_by_PBEsol_in_Å³_per_atom": "23.54 (and 22.90 without them)", "mean_linear_thermal_expansion_at_300_K_in_the_full_quasi-harmonic_approximation_by_PBEsol_in_10⁻⁶/K": 31.0, "share_of_the_positive_part_of_the_expansion_at_300_K_that_modes_with_a_negative_Grüneisen_parameter_cancel_by_PBEsol_in_%": 0}, "structure": {"cell": {"a": 6.511}, "sites": [["Na", "8c", 0.25, 0.25, 0.25], ["S", "4a", 0, 0, 0]], "relaxed_in": "r²SCAN", "starting_structure": "a measured one from the Crystallography Open Database"}, "notes_on_the_results": {"notes": ["Thermal expansion, quasi-harmonic to first order, in the DFT code with PBEsol, after relaxing the crystal again in that method, to 22.90 Å³ per atom. The phonons are frozen waves at 5 special wavevectors, in supercells of up to 12 atoms, with the crystal pulled and pushed by up to 0.8%. The wavevectors were chosen by the learned potentials PET-OMAD and PET-MAD, which give 26.1 and 26.7 × 10⁻⁶/K for the mean coefficient, on structures that the potentials relaxed and DFT didn't. In our tests such a set typically missed a denser one's mean coefficient by 1%, and one time in ten by 4%.", "At 300 K the mean linear coefficient is 27.2 × 10⁻⁶/K. The mean coefficient is 17.6 at 100 K, 25.2 at 200 K, 27.9 at 400 K, 28.2 at 500 K and 28.5 at 700 K. By 1000 K its mean length has changed by over 1.7%, beyond which this first-order theory isn't trusted. At face value, and if the crystal stays solid, it gives 28.7 at 1000 K, 28.8 at 1300 K and an average of 28.3 from 300 to 1000 K, which isn't counted as a result. The modes and the stiffness are kept as at 0 K, so a real crystal's coefficient usually rises further when hot.", "At 300 K the coefficient is the mean Grüneisen parameter, 1.37, times the heat capacity, 1.69 J/(K cm³), over three times the bulk modulus, 28.4 GPa by Reuss's bound, all at the volume that zero-point motion gives at 0 K. The first two multiply to the thermal pressure coefficient, by which the pressure rises at fixed volume: 2.31 MPa/K. The full quasi-harmonic approximation, which lets the crystal soften as it swells, gives 31.0 × 10⁻⁶/K, and in insulators tends to overshoot. Here the full approximation takes each frequency as a straight line in the strain. In our test on seven cubic crystals, a fifth to a third of its rise over the first-order value came from that simplification.", "The lowest third of the modes, at 111 cm⁻¹ on average and with 76% of their kinetic energy on Na, have a Grüneisen parameter of 1.18, and add 8.1 × 10⁻⁶/K to the mean coefficient. For the middle third (171 cm⁻¹, 72% on Na) those are 1.20 and 8.0, and for the highest (220 cm⁻¹, 52% on Na) 1.74 and 11.1. In our test, a finer set of wavevectors typically moved such a parameter by under 0.1, but by up to 0.4, and a frequency by up to 6%. No mode at these wavevectors has a negative Grüneisen parameter.", "Zero-point motion changes the static crystal's volume by +1.07%, and warming to 300 K by a further +1.69%, which makes 23.54 Å³ per atom. That takes the bulk modulus from the static crystal's 29.5 GPa to 26.7. The heat capacity at 300 K is 23.6 J/(K·mol of atoms) at constant volume, and 24.3 at constant pressure.", "The calculated modes' frequencies follow, in cm⁻¹ at the volume of 0 K, with each one's Grüneisen parameter under an even pressure in brackets. At q = (1/4, 1/4, 1/4), which stands for 12.5% of the zone: 2 × 65 (0.17), 112 (1.53), 2 × 176 (1.34), 179 (1.25), 2 × 203 (2.08), 264 (1.12). At q = (1/2, 0, 0), which stands for 12.5% of the zone: 2 × 73 (1.19), 130 (1.05), 153 (1.61), 2 × 175 (1.10), 2 × 207 (2.09), 272 (1.08). At q = (3/4, 1/4, 1/4), which stands for 37.5% of the zone: 109 (0.99), 115 (1.17), 129 (1.96), 156 (1.04), 176 (1.11), 183 (1.01), 209 (2.03), 210 (2.13), 239 (1.13). At q = (1/2, 1/2, 0), which stands for 25.0% of the zone: 96 (1.58), 106 (0.06), 153 (1.17), 155 (1.61), 163 (1.39), 190 (1.05), 201 (2.00), 206 (2.11), 244 (1.21). At W, which stands for 12.5% of the zone: 112 (2.41), 115 (2.29), 2 × 149 (0.78), 165 (0.38), 2 × 204 (1.80), 219 (1.99), 222 (1.03). Here q is in the reciprocal axes of the conventional cell.", "In DFT the crystal is stable at the wavevectors that were calculated, near the volume that zero-point motion gives it, and hasn't been tested elsewhere. It is stable throughout the zone in the learned potentials PET-OMAD, PET-MAD and PET-OMat, on structures that the potentials relaxed and DFT didn't. Left out are defects, melting and other changes of phase, and any anharmonicity beyond the modes' shift with strain."], "on_the_method": {"caveats": ["The wavevectors were chosen by the learned potentials PET-OMAD and PET-MAD, which give 26.1 and 26.7 × 10⁻⁶/K for the mean coefficient, on structures that the potentials relaxed and DFT didn't. In our tests such a set typically missed a denser one's mean coefficient by 1%, and one time in ten by 4%.", "For the middle third (171 cm⁻¹, 72% on Na) those are 1.20 and 8.0, and for the highest (220 cm⁻¹, 52% on Na) 1.74 and 11.1. In our test, a finer set of wavevectors typically moved such a parameter by under 0.1, but by up to 0.4, and a frequency by up to 6%."]}}, "run_times": {"this_calculation": ["PBEsol single point, 26 runs: from 1 s (3 atoms, 5×5×5 k-mesh) to 17 s (12 atoms, 84 k-points) on 4 vCPUs, summing to 3.1 min.", "PBEsol relaxation (3 atoms, 5×5×5 k-mesh, 4 steps): 1 s on 4 vCPUs (AMD EPYC).", "The learned potential PET-OMAD, relaxation, and quasi-harmonic phonons in supercells (3-atom unit cell): 36 s on 4 vCPUs (AMD EPYC).", "The learned potential PET-MAD, relaxation, and quasi-harmonic phonons in supercells (3-atom unit cell): 40 s on 4 vCPUs (AMD EPYC).", "The learned potential PET-OMat, relaxation, and quasi-harmonic phonons in supercells (3-atom unit cell): 37 s on 4 vCPUs (AMD EPYC).", "Together these used 20 vCPU-minutes."]}}